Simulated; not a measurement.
{"formula": "Zn2SiO4", "space_group": "I-42d", "property": "point defect", "of": {"defect": "Li on Zn's site"}, "method": {"name": "r²SCAN supercell at one k-point, searched from several starting structures in PBEsol, corrected for its size, and set against HSE06's band edges", "program": "VASP 6.6.1, with our DFT code for the band edges and the permittivity, and pydefect 0.10.1 for the correction", "known_error": "Twenty-four acceptors' levels were 0.26 eV from measured ones on average, and mostly too deep, and localised holes were up to 0.8 eV too deep; formation energies were 0.5 eV off for Schottky and Frenkel pairs, nearly all in halides, and a like calculation of neutral oxygen vacancies was 0.8 eV off."}, "notes": ["Charges from +1 to −1 were calculated, in a supercell of 56 atoms whose images lie 9.5 Å apart. There, at one mean-value k-point, away from Γ, VASP relaxed six defect structures with PBEsol, and then, with r²SCAN, the best at each charge that the defect held. A relaxation stops, often at its first step in the second functional, once it is predicted to gain under 4 meV more in the first or 8 meV in the second, and that gain is counted. One that runs out of steps may have up to 50 meV left. The size correction (after Kumagai and Oba) uses a static permittivity of 8.8 to 9.0 by axis.", "The remaining notes are on the crystal's structure and ground state.", "The measured crystal that matches it was made under high pressure, and may be only metastable at normal pressure.", "A real form can lie above another if it is made at high pressure or temperature. DFT can also misrank two forms, as r²SCAN puts rutile above anatase, and hcp Co above bcc.", "The gap in r²SCAN is typically 20 to 30% too narrow, by our tests."], "caution": "Some of these results are doubtful; see the notes after them.", "values": {"host_band_gap_eV": 4.74, "stable_charges": [0, -1], "further_charges_may_be_stable": true, "transition_levels": [{"charges": "0/-1", "above_valence_band_eV": 1.4, "below_conduction_band_eV": 3.34, "kind": "hole localised at the defect"}], "formation_energy_with_fermi_level_at_valence_band_top_eV": {"0": 1.89, "-1": 3.29}, "formation_energy_with_fermi_level_in_mid_gap_eV": 0.92, "growth_for_these_energies": {"favours_the_defect": "most", "chemical_potentials_from_elements_at_0_K_eV": {"Li": -3.22, "Zn": -2.23}, "in_equilibrium_with": ["O₂ gas at 1000 K and 1 bar", "solid SiO₂ from the Materials Project", "solid Li₂ZnSiO₄ from the Materials Project"]}, "unpaired_electrons": {"0": 1, "-1": 0}, "capture_of_a_carrier": {"charge_before": 0, "captures": "electron", "zero_phonon_line_eV": 3.34, "relaxation_energy_eV": 1.2, "mean_phonon_energy_meV": 72, "huang_rhys_factor": 16.7, "classical_barrier_to_nonradiative_capture_eV": 0.95, "emission_peak_if_radiative_eV": 2.14, "emission_width_at_300_K_eV": 0.74}}, "structure": {"cell": {"a": 7.013, "c": 6.441}, "sites": [["Zn", "8d", 0.3438, 0.25, 0.125], ["Si", "4a", 0, 0, 0], ["O", "16e", 0.0151, 0.693, 0.3921]], "relaxed_in": "r²SCAN", "starting_structure": "a measured one from the Crystallography Open Database"}, "ground_state": {"method": "r²SCAN", "program": "our DFT code", "energy_above_hull_meV_per_atom": 16, "magnetic_order": "none"}, "notes_on_the_results": {"notes": ["Aligned by the mean electrostatic potential, HSE06's valence-band top lies 0.94 eV below r²SCAN's, and its conduction-band bottom 0.39 eV above r²SCAN's, whose gap is 3.41 eV with the supercell's settings. Unless it is said below, a deep level stays put while those edges move, so its depth changes by that edge's shift.", "At the level (0/−1) the hole is localised on a single O (one with 1 Li, 1 Si and 1 Zn neighbours). Its energy is taken from the orbital that it empties, in the distorted cell with that orbital filled, since r²SCAN would spread it out, and moves with the valence-band top from r²SCAN to HSE06. It isn't known whether the defect can turn positive, since no starting structure put a second hole into the first one's distortion.", "At a charge of −1, it has 4 O at 1.94 to 1.97 Å, where Zn had 4 O at 1.96 Å. At a charge of 0 the defect has the localised hole. 74% of its orbital is on one O. The O's bond to Si, of 1.61 Å, lengthens by 0.09 Å, its bond to Zn, of 1.92 Å, lengthens by 0.13 Å, and its bond to Li, of 1.97 Å, lengthens by 0.19 Å.", "At a charge of 0 the defect can capture an electron from the conduction-band bottom, which frees 3.34 eV. The atoms then move, by 2.1 amu^½ Å in mass-weighted distance, and give 1.20 eV to phonons, so the emission peaks at 2.14 eV. Of that relaxation, 0.44 eV is the correction for the cell's size, mostly for the ions' polarisation beyond it. The motion and its forces are only those within the cell. By the forces that set off that motion, the phonons' mean energy is 72 meV, and so the Huang–Rhys factor is 17. That makes the band 0.69 eV wide at half its height in the cold, and 0.74 eV at 300 K. The two states' parabolas cross 0.95 eV up, which is the classical barrier to capture without light. Any error in HSE06's gap passes into these energies. Stiff modes rule the phonons' mean energy, so the Huang–Rhys factor is a lower bound. In our tests in GaN, this method's emission peaks were 0.15 to 0.9 eV too low.", "By this method a hole also traps itself in the perfect crystal, by 0.47 eV, so no more than the rest of its depth binds it to the defect.", "O₂ is taken as no richer than at 1000 K and 1 bar, and all else is at 0 K. With the Fermi level less than 1.45 eV below the conduction-band bottom its energy is below zero, so it would form until it had pushed the Fermi level back.", "Only the nearest neighbours are listed, so longer bonds may be left out. HSE06 often makes so wide a gap too narrow, by a few tenths of an eV or, in the widest, by over 2 eV, so levels may lie further from one edge or both than is given, and one just inside the true gap may be missed. The edges' error also passes into the formation energies of charged states, and of those with a shallow or localised carrier.", "The remaining notes are on the crystal's structure and ground state.", "The crystal lies 16 meV per atom above another structure of this formula, a measured one (COD 9007627) in space group R-3."]}, "run_times": {"this_property": ["Our DFT code, r²SCAN single point (14 atoms, 4×4×4 k-mesh): 8 s on 4 vCPUs (AMD EPYC).", "Our DFT code, HSE06 single point with band energies (14 atoms, 32 k-points, bands at 1 k-point): 18 s on 16 vCPUs (AMD EPYC).", "Our DFT code, r²SCAN single point with band energies (14 atoms, 5×5×5 k-mesh, bands at 4 k-points): 11 s on 4 vCPUs (AMD EPYC).", "Our DFT code, r²SCAN DFPT Γ-point phonons, permittivity and Born charges with their ground state (14 atoms, 4×4×4 k-mesh, further k-points of its own for the field's response): 22 s on 16 vCPUs (AMD EPYC).", "pydefect, finite-size charge corrections, 10 runs: 2 to 3 s each on 4 vCPUs (Intel Xeon), summing to 23 s.", "Its runs, timed or not, include those on the perfect crystal, and any on an element, but not those behind its hull of competing phases."]}}